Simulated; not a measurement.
{"formula": "C18H36F6N4NiO6S4", "space_group": "P-1", "property": "electric field gradients and quadrupole couplings", "method": {"name": "r²SCAN+rVV10", "program": "our DFT code", "known_error": "In our tests on 74 crystals, 83 quadrupole couplings of various elements lay typically 10% from the measured ones, and within 25% four times in five, though small ones can be far off."}, "notes": ["The gradients are for atoms at rest. Vzz is the tensor's principal value of largest size. A coupling is the size of eQVzz/h, for the isotope's tabulated quadrupole moment Q (Stone, IAEA, INDC(NDS)-0833, 2021). A site's number counts its element's sites in the structure's order.", "The gradient at Ni is less sure than the known error says. In our repeats of gradients over 0.3 × 10²¹ V/m² that passed our other checks, our DFT code's and VASP's sizes differed by over a quarter at 17 of 48 sites of Ni and 12 of 44 of Ir, against 4% of all others.", "Our tests had no ²H, and no ¹⁴N in a molecule. Where water or a CH₃, NH₃ or NH₄ group turns, a measured coupling is an average, and can be far smaller.", "The remaining notes are on the crystal's structure and ground state.", "In a crystal of molecules, the gap in r²SCAN+rVV10 was typically 35 to 45% narrower than by G₀W₀ in our tests."], "caution": "Some of these results are doubtful; see the notes after them.", "values": {"sites": {"N1": {"Vzz_1e21_V_per_m2": -5.27, "asymmetry": 0.15, "Vzz_axis": "at 68° to its shortest bond (to C)", "isotope": "14N", "quadrupole_coupling_size_MHz": 2.6, "highest_NQR_line_MHz": 2.05}, "N2": {"Vzz_1e21_V_per_m2": -4.8, "asymmetry": 0.41, "Vzz_axis": "at 55° to the line to its nearest atom, an H", "isotope": "14N", "quadrupole_coupling_size_MHz": 2.37, "highest_NQR_line_MHz": 2.02}, "H1": {"Vzz_1e21_V_per_m2": 2.62, "asymmetry": 0.07, "isotope": "2H", "quadrupole_coupling_size_MHz": 0.181, "highest_NQR_line_MHz": 0.139}, "H2": {"Vzz_1e21_V_per_m2": 2.68, "asymmetry": 0.04, "isotope": "2H", "quadrupole_coupling_size_MHz": 0.185, "highest_NQR_line_MHz": 0.141}, "H3": {"Vzz_1e21_V_per_m2": 2.74, "asymmetry": 0.06, "isotope": "2H", "quadrupole_coupling_size_MHz": 0.19, "highest_NQR_line_MHz": 0.145}, "H4": {"Vzz_1e21_V_per_m2": 2.62, "asymmetry": 0.06, "isotope": "2H", "quadrupole_coupling_size_MHz": 0.181, "highest_NQR_line_MHz": 0.139}, "H5": {"Vzz_1e21_V_per_m2": 2.65, "asymmetry": 0.03, "isotope": "2H", "quadrupole_coupling_size_MHz": 0.183, "highest_NQR_line_MHz": 0.139}, "H6": {"Vzz_1e21_V_per_m2": 2.67, "asymmetry": 0.06, "isotope": "2H", "quadrupole_coupling_size_MHz": 0.185, "highest_NQR_line_MHz": 0.141}, "H7": {"Vzz_1e21_V_per_m2": 2.76, "asymmetry": 0.04, "isotope": "2H", "quadrupole_coupling_size_MHz": 0.191, "highest_NQR_line_MHz": 0.145}, "H8": {"Vzz_1e21_V_per_m2": 2.72, "asymmetry": 0.04, "isotope": "2H", "quadrupole_coupling_size_MHz": 0.188, "highest_NQR_line_MHz": 0.143}, "H9": {"Vzz_1e21_V_per_m2": 2.69, "asymmetry": 0.08, "isotope": "2H", "quadrupole_coupling_size_MHz": 0.186, "highest_NQR_line_MHz": 0.143}, "H10": {"Vzz_1e21_V_per_m2": 2.63, "asymmetry": 0.06, "isotope": "2H", "quadrupole_coupling_size_MHz": 0.182, "highest_NQR_line_MHz": 0.139}, "H11": {"Vzz_1e21_V_per_m2": 2.71, "asymmetry": 0.03, "isotope": "2H", "quadrupole_coupling_size_MHz": 0.187, "highest_NQR_line_MHz": 0.142}, "H12": {"Vzz_1e21_V_per_m2": 2.68, "asymmetry": 0.06, "isotope": "2H", "quadrupole_coupling_size_MHz": 0.185, "highest_NQR_line_MHz": 0.142}, "H13": {"Vzz_1e21_V_per_m2": 2.83, "asymmetry": 0.09, "isotope": "2H", "quadrupole_coupling_size_MHz": 0.196, "highest_NQR_line_MHz": 0.151}, "H14": {"Vzz_1e21_V_per_m2": 2.63, "asymmetry": 0.07, "isotope": "2H", "quadrupole_coupling_size_MHz": 0.182, "highest_NQR_line_MHz": 0.139}, "H15": {"Vzz_1e21_V_per_m2": 2.7, "asymmetry": 0.04, "isotope": "2H", "quadrupole_coupling_size_MHz": 0.186, "highest_NQR_line_MHz": 0.142}, "H16": {"Vzz_1e21_V_per_m2": 2.73, "asymmetry": 0.03, "isotope": "2H", "quadrupole_coupling_size_MHz": 0.188, "highest_NQR_line_MHz": 0.143}, "H17": {"Vzz_1e21_V_per_m2": 2.77, "asymmetry": 0.03, "isotope": "2H", "quadrupole_coupling_size_MHz": 0.191, "highest_NQR_line_MHz": 0.145}, "H18": {"Vzz_1e21_V_per_m2": 2.8, "asymmetry": 0.04, "isotope": "2H", "quadrupole_coupling_size_MHz": 0.194, "highest_NQR_line_MHz": 0.147}, "Ni": {"Vzz_1e21_V_per_m2": -15.8, "asymmetry": 0.31, "isotope": "61Ni", "quadrupole_coupling_size_MHz": 61.8, "highest_NQR_line_MHz": 31.4}, "C1": {"Vzz_1e21_V_per_m2": 3.31, "asymmetry": 0.26}, "C2": {"Vzz_1e21_V_per_m2": 2.35, "asymmetry": 0.48}, "C3": {"Vzz_1e21_V_per_m2": 3.14, "asymmetry": 0.33}, "C4": {"Vzz_1e21_V_per_m2": 0.66, "asymmetry": 0.88}, "C5": {"Vzz_1e21_V_per_m2": 3.17, "asymmetry": 0.27}, "C6": {"Vzz_1e21_V_per_m2": 3.09, "asymmetry": 0.16}, "C7": {"Vzz_1e21_V_per_m2": 3.02, "asymmetry": 0.23}, "C8": {"Vzz_1e21_V_per_m2": -4.18, "asymmetry": 0.02}, "C9": {"Vzz_1e21_V_per_m2": 2.5, "asymmetry": 0.25}, "O1": {"Vzz_1e21_V_per_m2": 11.6, "asymmetry": 0.32, "isotope": "17O", "quadrupole_coupling_size_MHz": 7.15, "highest_NQR_line_MHz": 2.1}, "O2": {"Vzz_1e21_V_per_m2": 11.6, "asymmetry": 0.32, "isotope": "17O", "quadrupole_coupling_size_MHz": 7.18, "highest_NQR_line_MHz": 2.11}, "O3": {"Vzz_1e21_V_per_m2": 11.8, "asymmetry": 0.25, "isotope": "17O", "quadrupole_coupling_size_MHz": 7.33, "highest_NQR_line_MHz": 2.17}, "S1": {"Vzz_1e21_V_per_m2": -27.1, "asymmetry": 0.61, "isotope": "33S", "quadrupole_coupling_size_MHz": 45.4, "highest_NQR_line_MHz": 24.1}, "S2": {"Vzz_1e21_V_per_m2": 2.98, "asymmetry": 0.33, "isotope": "33S", "quadrupole_coupling_size_MHz": 5.01, "highest_NQR_line_MHz": 2.55}, "F1": {"Vzz_1e21_V_per_m2": 27.1, "asymmetry": 0.03}, "F2": {"Vzz_1e21_V_per_m2": 27.3, "asymmetry": 0.01}, "F3": {"Vzz_1e21_V_per_m2": 27.3, "asymmetry": 0.01}}}, "structure": {"cell": {"a": 8.892, "b": 9.138, "c": 9.733, "alpha": 73.21, "beta": 70.3, "gamma": 64.18}, "sites": [["N", "2i", 0.0274, 0.8593, 0.1918], ["N", "2i", 0.2103, 0.8358, 0.9109], ["H", "2i", 0.0108, 0.8482, 0.4154], ["H", "2i", 0.0491, 0.537, 0.3517], ["H", "2i", 0.0528, 0.2897, 0.8737], ["H", "2i", 0.0849, 0.9989, 0.2884], ["H", "2i", 0.118, 0.3173, 0.5387], ["H", "2i", 0.1194, 0.7306, 0.8066], ["H", "2i", 0.201, 0.8791, 0.5536], ["H", "2i", 0.2041, 0.6057, 0.0294], ["H", "2i", 0.2186, 0.1435, 0.7687], ["H", "2i", 0.2348, 0.6459, 0.2603], ["H", "2i", 0.2893, 0.9765, 0.6171], ["H", "2i", 0.2846, 0.8211, 0.1609], ["H", "2i", 0.3023, 0.8869, 0.8788], ["H", "2i", 0.3432, 0.6862, 0.7472], ["H", "2i", 0.4048, 0.6225, 0.9902], ["H", "2i", 0.4494, 0.2083, 0.6626], ["H", "2i", 0.4443, 0.2782, 0.4717], ["H", "2i", 0.4776, 0.6315, 0.4421], ["Ni", "1a", 0, 0, 0], ["C", "2i", 0.0102, 0.0572, 0.6826], ["C", "2i", 0.0799, 0.3673, 0.6398], ["C", "2i", 0.0874, 0.2338, 0.7771], ["C", "2i", 0.1888, 0.926, 0.6498], ["C", "2i", 0.2128, 0.7473, 0.1674], ["C", "2i", 0.217, 0.784, 0.7772], ["C", "2i", 0.2658, 0.6881, 0.0238], ["C", "2i", 0.2785, 0.2418, 0.0584], ["C", "2i", 0.428, 0.3149, 0.5746], ["O", "2i", 0.1923, 0.1701, 0.3439], ["O", "2i", 0.35, 0.3563, 0.2336], ["O", "2i", 0.5014, 0.9369, 0.7831], ["S", "2i", 0.2175, 0.4744, 0.6217], ["S", "2i", 0.3355, 0.204, 0.2341], ["F", "2i", 0.1277, 0.3692, 0.0555], ["F", "2i", 0.2624, 0.1086, 0.0424], ["F", "2i", 0.3983, 0.2761, 0.9419]], "relaxed_in": "r²SCAN+rVV10", "starting_structure": "a measured one from the Crystallography Open Database"}, "ground_state": {"method": "r²SCAN+rVV10", "program": "our DFT code", "energy_above_hull_meV_per_atom": 233, "magnetic_order": "none"}, "notes_on_the_results": {"notes": ["By Löwdin's projections, N1's p orbital along the axis of Vzz holds 1.51 electrons, and the two across it 1.18 each on average; N2's p orbital along the axis of Vzz holds 1.55 electrons, and the two across it 1.25 each on average. These counts move charge from anions to cations, so they compare only between sites with like neighbours, and to about 0.03 electron. In our tests such counts followed large changes of a gradient, but not always those of about 10%.", "Where the asymmetry is near 1, Vzz's sign and axis say little.", "The remaining notes are on the crystal's structure and ground state.", "Its volume ends 5% smaller than in the measured structure from which it began. The calculation leaves out thermal and zero-point expansion."]}, "run_times": {"this_property": ["Our DFT code, r²SCAN+rVV10 single point with electric field gradients (75 atoms, 80 k-points): 67 s on 16 vCPUs (Intel Xeon).", "Our DFT code, r²SCAN+rVV10 single point (75 atoms, 80 k-points): 43 s on 16 vCPUs (AMD EPYC).", "Together these used 29 vCPU-minutes."]}}